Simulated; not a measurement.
{"formula": "Ba3SrIn4", "space_group": "P4/mmm", "property": "plasma frequency and Fermi velocity", "method": {"name": "r²SCAN", "program": "The DFT code and BoltzTraP2 26.3.1", "known_error": "In our tests on 28 metals, its plasma frequencies missed the measured ones by 13% in the median and were mostly too high, most of all in the magnets Fe and FeSn, at 1.7 and 2.6 times the measured."}, "notes": ["BoltzTraP2 interpolated the bands from 266 irreducible k-points. The sums over the Fermi surface are at 300 K, without spin–orbit coupling. The plasma frequency is Drude's, unscreened. All electrons are taken to have one mean free path λ, which isn't calculated. Correlations that make electrons heavier are left out.", "These are the figures of the magnetic order that is given, and can change much with that order."], "caution": "Some of these results are doubtful; see the notes after them.", "values": {"plasma_frequency_eV": 0.87, "rms_fermi_velocity_1e5_m_per_s": 3.15, "resistivity_times_mean_free_path_1e-16_ohm_m2": 232, "lowest_plasma_frequency_eV": 0.8, "highest_plasma_frequency_eV": 0.91, "resistivity_times_mean_free_path_along_best_axis_1e-16_ohm_m2": 212, "resistivity_times_mean_free_path_along_worst_axis_1e-16_ohm_m2": 287}, "structure": {"cell": {"a": 4.228, "c": 16.958}, "sites": [["Ba", "1a", 0, 0, 0], ["Ba", "2g", 0, 0, 0.2566], ["Sr", "1b", 0, 0, 0.5], ["In", "2h", 0.5, 0.5, 0.1254], ["In", "2h", 0.5, 0.5, 0.391]], "relaxed_in": "r²SCAN", "starting_structure": "a calculated one from the Alexandria database"}, "ground_state": {"method": "r²SCAN", "program": "dft", "energy_above_hull_meV_per_atom": 41, "magnetic_order": "antiferromagnetic"}, "notes_on_the_results": {"notes": ["The plasma frequency is 0.91 eV in the ab plane and 0.80 along c, with a root mean square of 0.87. On their own k-mesh, these sums have 0.11 states per eV and atom at the Fermi level.", "The resistivity times λ is 212 × 10⁻¹⁶ Ω m² in the ab plane and 287 along c, with a harmonic mean of 232.", "In this method it has few carriers, whose number rests on a slight overlap of the bands, so these figures are only rough.", "The remaining notes are on the crystal's structure and ground state.", "Only some starts reach its moments, and DFT often gives such a metal moments that the real one lacks, so this one's may not be real."]}, "run_times": {"this_property": ["r²SCAN single point with band energies, 7 runs (16 atoms, 144 k-points, spin-polarised): from 33 s (bands at 24 k-points) to 2.1 min (bands at 320 k-points) on 16 vCPUs (AMD EPYC), summing to 9.7 min.", "BoltzTraP2, band interpolation and Boltzmann transport, 4 runs (16 atoms): from 4 s (18 bands, 24 irreducible k-points) to 7 s (20 bands, 266 irreducible k-points) on 4 vCPUs (AMD EPYC), summing to 21 s.", "Together these used 2.6 vCPU-hours."]}}